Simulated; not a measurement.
{"formula": "CrVMoO7", "space_group": "P-1", "property": "vacancy", "of": {"defect": "O vacancy", "site": ["O", "2i", 0.2091, 0.0538, 0.5973], "charge": 0}, "method": {"name": "r²SCAN+U (U = 1 eV on Cr, 1 eV on V and 2.7 eV on Mo) supercell, relaxed in a fixed cell", "program": "dft", "known_error": ""}, "notes": ["It is in an antiferromagnetic supercell of 80 atoms that repeats every 10.5 Å.", "With a U, the energy of elemental O has a shift that is fitted to measured formation enthalpies.", "In the compound the chemical potential of O is at most its element's, and wherever it is lower, the vacancy costs less by as much.", "Only the neutral defect was calculated, though in a crystal with a gap a charged one may cost less.", "An element's sites are numbered in the order in which the structure lists them.", "The remaining notes are on the crystal's structure and ground state.", "In our tests on oxides, the gap in r²SCAN with a U missed measured ones by 0.5 eV on average, and was about as often too wide as too narrow.", "r²SCAN+U can choose the wrong magnetic order, or give one to a crystal that really has none."], "structure": {"cell": {"a": 5.523, "b": 6.608, "c": 7.867, "alpha": 83.85, "beta": 90.49, "gamma": 78.26}, "sites": [["Cr", "2i", 0.1733, 0.3124, 0.0951], ["V", "2i", 0.3112, 0.7605, 0.164], ["Mo", "2i", 0.2874, 0.7898, 0.6091], ["O", "2i", 0.0591, 0.6822, 0.7181], ["O", "2i", 0.108, 0.6235, 0.0745], ["O", "2i", 0.2062, 0.0123, 0.1119], ["O", "2i", 0.2091, 0.0538, 0.5973], ["O", "2i", 0.3366, 0.7034, 0.3926], ["O", "2i", 0.4105, 0.3092, 0.9149], ["O", "2i", 0.437, 0.2911, 0.2649]], "relaxed_in": "r²SCAN+U (U = 1 eV on Cr, 1 eV on V and 2.7 eV on Mo)", "starting_structure": "a measured one from the Crystallography Open Database"}, "values": {"formation_energy_with_its_atom_put_in_its_element_eV": 3.84, "element_as": "O₂'s fitted energy", "change_of_net_moment_muB": 2.0}, "ground_state": {"method": "r²SCAN+U", "program": "dft", "energy_above_hull_meV_per_atom": 5, "magnetic_order": "antiferromagnetic"}, "notes_on_the_results": {"notes": ["Of the sites that DFT relaxed, the cheapest is O4.", "Relaxing moves the nearest atom, Mo, by 0.56 Å outwards. The distances that shorten by 0.4 Å or more, to under 3.6 Å, are 1 Mo–V from 4.07 to 3.59 Å, 1 Mo–O from 3.49 to 2.95 Å and 1 Mo–O from 3.71 to 3.17 Å.", "The crystal's gap in r²SCAN+U is 2.49 eV, and the vacancy leaves 1.0 electrons in it, about 0.8 eV above the valence band.", "Taken as a simple anion's, the vacancy frees two electrons. A U can hold them on single atoms, so relaxations were started with them on chosen atoms, and with none chosen. In the lowest, they go mainly to 1 Mo at 1.7 Å from the empty site. The moment within that atom's sphere is 0.8 μB, against 0.0 in the crystal. Of the three starts, one ended in that state. The start on 1 Mo at 1.7 Å and 1 Mo at 3.1 Å ended with them on 1 Mo at 1.7 Å and 1 Mo at 3.1 Å, 0.14 eV higher, and with a net moment of 0.0 μB in the cell against the lowest's 2.0. The start with none chosen ended with them on 1 Mo at 1.7 Å and 1 Mo at 3.1 Å, 0.13 eV higher, and with a net moment of 0.0 μB in the cell against the lowest's 2.0. Other placements may be lower.", "A learned potential (PET-OMat) gave DFT its first guesses, and found no other low minimum by pushing the atoms around this vacancy. Also relaxed: O3, 0.37 eV higher (its largest move is V's 0.68 Å, its shortest new contact is O–V at 1.95 Å and its highest filled level lies about 1.5 eV above the valence band); O6, 0.79 eV higher (its largest move is O's 0.35 Å and its highest filled level lies about 1.2 eV above the valence band); O1, 0.93 eV higher (its largest move is O's 0.60 Å, its shortest new contact is Mo–O at 2.38 Å and its highest filled level lies about 1.3 eV above the valence band). O7 doesn't count, since on relaxing a neighbour moves into the vacancy. Further sites were relaxed only with that potential, which puts O2 and O5 higher, though it can misrank them."]}, "run_times": {"this_property": ["The learned potential PET-OMat, relaxations of a supercell with a vacancy (79 atoms, 7 defect positions): 4.5 min on 16 vCPUs (AMD EPYC).", "r²SCAN+U single point, 6 runs (79 atoms, spin-polarised): from 65 s to 3.1 min (both of those: 8 k-points) on 16 vCPUs (Intel Xeon), summing to 11 min.", "r²SCAN+U relaxation in a fixed cell, 18 runs (8 k-points, spin-polarised): from 1.8 min (80 atoms, 6 steps) to 9.6 min (79 atoms, 11 steps) on 16 vCPUs, summing to 79 min.", "r²SCAN+U single point, 2 runs (40 atoms, spin-polarised): 23 s (16 k-points) and 43 s (36 k-points) on 4 vCPUs (AMD EPYC).", "Together these used 25 vCPU-hours.", "Its runs, timed or not, include those on the perfect crystal, but not any shared ones behind its element's energy."]}}